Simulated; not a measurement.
{"formula": "Cs2La2ZrSe6", "space_group": "C2/m", "property": "band gap", "method": {"name": "HSE06, without phonons or spin–orbit coupling, but for the values that name the coupling", "program": "dft", "known_error": "In our tests on 150 semiconductors to which it gave 1 to 4 eV, HSE06 missed the measured gap by 0.3 eV on average, and was up to about 1 eV too narrow in ionic ones."}, "notes": ["The change that spin–orbit coupling makes to the gap is from HSE06 made self-consistent with it.", "In our tests on 16 gaps under 4 eV, HSE06 with the coupling was 0.2 eV narrower than measured on average, and it can be 1 eV narrower in an ionic crystal.", "Coordinates of k are in the reciprocal axes of the conventional cell."], "structure": {"cell": {"a": 7.393, "b": 12.658, "c": 8.8, "beta": 106.87}, "sites": [["Cs", "4g", 0, 0.1729, 0], ["La", "4h", 0, 0.3336, 0.5], ["Zr", "2c", 0, 0, 0.5], ["Se", "4i", 0.2389, 0, 0.3152], ["Se", "8j", 0.2179, 0.1524, 0.6859]], "relaxed_in": "r²SCAN+rVV10", "starting_structure": "a calculated one from the Alexandria database"}, "values": {"band_gap_eV": 2.52, "gap_type": "indirect", "valence_top_at": "Γ", "conduction_bottom_at": "zone-boundary point k = (0, 1, 0)", "least_direct_gap_eV": 2.7, "least_direct_gap_at": "zone-boundary point k = (0, 1, 0)", "band_gap_with_spin_orbit_eV": 2.38, "least_direct_gap_with_spin_orbit_eV": 2.68}, "ground_state": {"method": "r²SCAN+rVV10", "program": "dft", "energy_above_hull_meV_per_atom": 42, "band_gap_eV": 2.07, "magnetic_order": "none"}, "run_times": {"this_property": ["HSE06 single point with band energies, 2 runs (11 atoms): 14 s (12 k-points, bands at 4 k-points) and 20 s (24 k-points, bands at 2 k-points) on 16 vCPUs (AMD EPYC).", "r²SCAN+SOC single point with band energies (11 atoms, 18 k-points, with a search for the band edges over many further k-points): 21 s on 16 vCPUs (AMD EPYC).", "HSE06+SOC single point (11 atoms, 12 k-points): 88 s on 16 vCPUs (Intel Xeon).", "r²SCAN single point, 2 runs (11 atoms): 9 s (24 k-points) and 21 s (100 k-points) on 4 vCPUs (AMD EPYC).", "r²SCAN single point with band energies (11 atoms, 24 k-points, bands at 77 k-points): 6 s on 16 vCPUs (AMD EPYC).", "r²SCAN single point with band energies (11 atoms, 24 k-points, bands at 10 k-points): 13 s on 4 vCPUs (AMD EPYC).", "Together these used 43 vCPU-minutes."]}}